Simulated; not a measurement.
{"formula": "Na5Ni2(CO3)2(PO4)2", "space_group": "Pm", "property": "refractive index and optical absorption", "method": {"name": "r²SCAN+U by independent particles, moved to HSE06's gap, without excitons, local fields, phonons or spin–orbit coupling", "program": "dft", "known_error": "We have no test on magnets, and in our tests on 54 other crystals with direct gaps over 1.2 eV, it missed the refractive index measured below the gap by 3% on average."}, "notes": ["HSE06 can hold up moments and open a false gap in a compound that is really a metal, as many with one d electron or a mixed valence are.", "The onsets share the error of HSE06's gap. In our tests on 44 magnetic insulators of 3d metals, HSE06 missed the measured gap, mostly an edge of absorption, by 0.7 eV on average, and was usually too wide.", "The remaining notes are on the crystal's structure and ground state.", "In our tests on oxides of divalent Mn or Ni, the gap in r²SCAN with a U was mostly too narrow, by up to 1.8 eV.", "r²SCAN+U can choose the wrong magnetic order, or give one to a crystal that really has none."], "caution": "Some of these results are doubtful; see the notes after them.", "values": {"refractive_index_at_long_wavelengths": 1.85, "electronic_permittivity": 3.43, "refractive_index_at_589_nm": 1.65, "refractive_index_at_589_nm_by_polarisation": {"at 34° from b": 1.44, "at 46° from c": 1.75, "at 45° from c": 1.75}, "birefringence_at_long_wavelengths": 0.393, "birefringence_at_589_nm": 0.309, "abbe_number": null, "onset_of_direct_absorption_at_1_per_μm_eV": 1.24, "onset_above_band_gap_eV": 0.01, "onset_of_direct_absorption_at_10_per_μm_eV": 1.24, "direct_absorption_at_589_nm_per_μm": 7.3, "efficiency_of_an_ideal_solar_cell_0.5_μm_thick_by_direct_absorption_percent": 29.7}, "structure": {"cell": {"a": 5.043, "b": 6.611, "c": 8.783, "beta": 90.99}, "sites": [["Na", "1a", 0, 0, 0], ["Na", "2c", 0.0138, 0.2578, 0.6652], ["Na", "2c", 0.5216, 0.239, 0.1859], ["Ni", "1a", 0.5498, 0, 0.5705], ["Ni", "1b", 0.9854, 0.5, 0.2701], ["C", "1a", 0.494, 0, 0.8554], ["C", "1b", 0.05, 0.5, 1.0001], ["P", "1a", 0.0622, 0, 0.3379], ["P", "1b", 0.4812, 0.5, 0.5026], ["O", "1a", 0.2844, 0, 0.77], ["O", "1a", 0.3661, 0, 0.3638], ["O", "1a", 0.4791, 0, 1.0007], ["O", "1a", 0.721, 0, 0.7901], ["O", "1a", 0.9262, 0, 0.4916], ["O", "1b", 0.0713, 0.5, 0.8601], ["O", "1b", 0.1742, 0.5, 0.4635], ["O", "1b", 0.2463, 0.5, 0.0976], ["O", "1b", 0.6243, 0.5, 0.348], ["O", "1b", 0.8226, 0.5, 0.0685], ["O", "2c", 0.547, 0.3106, 0.5946], ["O", "2c", 0.984, 0.1856, 0.2389]], "relaxed_in": "r²SCAN+U (U = 2.4 eV on Ni)", "starting_structure": "a calculated one from the Alexandria database"}, "ground_state": {"method": "r²SCAN+U", "program": "dft", "energy_above_hull_meV_per_atom": 21, "magnetic_order": "antiferromagnetic"}, "notes_on_the_results": {"notes": ["Every transition is moved up by 1.07 eV, which makes the least direct gap 1.24 eV, as in HSE06. That is also its band gap, to within 0.02 eV.", "The transition across r²SCAN+U's least direct gap is forbidden or nearly so: its Kane energy 2|p|²/m is under 0.01 eV. No transition at that point up to 3.0 eV higher has a mean Kane energy of 1 eV. But absorption is strong just above that gap, so the transition across the least direct gap doesn't describe the edge.", "Up to 8 eV, the mean ε₂, smoothed by 0.1 eV, has 5 peaks, of which the lowest in energy and the most prominent are 1.2 at 1.7 eV, 1.6 at 2.4 eV, 1.4 at 3.0 eV and 0.89 at 5.9 eV.", "Light of 589 nm lies above the direct gap, so the index there is the real part of a complex one, which we haven't tested and which can change fast with the wavelength. The mean index doesn't rise from 656 nm to 486, where it is 1.80 and 1.47, so it has no Abbe number.", "Sunlight (AM1.5G) offers 38.7 mA/cm² above the band gap of 1.23 eV, of which a film 500 nm thick on a mirror, with no reflection at its front, absorbs 34.7. With only the radiative loss of a perfect absorber with that gap, a film's efficiency would be 29.7%. That is as uncertain as the absorption near the edge.", "The shift exceeds the gap that it corrects, so the strength of the absorption near the edge is uncertain. Where that absorption is strong, the index is uncertain too, even at long wavelengths. In a magnet one shift for all transitions is crude, and those within an ion's own shell, which colour many such crystals, are missing. Its magnetic order, with its orbitals, has less symmetry than the given structure, and so adds to any difference between polarisations. Domains, or warmth, would average that part out."]}, "run_times": {"this_property": ["HSE06 single point with band energies (50 atoms, 12 k-points, bands at 6 k-points, spin-polarised): 3.4 min on 32 vCPUs (Intel Xeon).", "r²SCAN+U single point with independent-particle optics (50 atoms, 160 k-points, 80-point k-mesh for the optics, 336 bands, k·p interpolation between the k-points, spin-polarised): 15 min on 16 vCPUs (Intel Xeon).", "r²SCAN+U single point with independent-particle optics (50 atoms, 160 k-points, 1 k-point for the optics, 76 empty bands, spin-polarised): 16 min on 16 vCPUs (Intel Xeon).", "Together these used 10 vCPU-hours."]}}